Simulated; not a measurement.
{"formula": "CaAu3Sb", "space_group": "P2_1/c", "property": "plasma frequency and Fermi velocity", "method": {"name": "r²SCAN", "program": "The DFT code and BoltzTraP2 26.3.1", "known_error": "In our tests on 28 metals, its plasma frequencies missed the measured ones by 13% in the median and were mostly too high, most of all in the magnets Fe and FeSn, at 1.7 and 2.6 times the measured."}, "notes": ["BoltzTraP2 interpolated the bands from 2698 irreducible k-points. The sums over the Fermi surface are at 300 K, without spin–orbit coupling. The plasma frequency is Drude's, unscreened. All electrons are taken to have one mean free path λ, which isn't calculated. Correlations that make electrons heavier are left out."], "values": {"plasma_frequency_eV": 3.34, "rms_fermi_velocity_1e5_m_per_s": 5.33, "resistivity_times_mean_free_path_1e-16_ohm_m2": 25.3, "lowest_plasma_frequency_eV": 2.72, "highest_plasma_frequency_eV": 3.94, "resistivity_times_mean_free_path_along_best_axis_1e-16_ohm_m2": 19.1, "resistivity_times_mean_free_path_along_worst_axis_1e-16_ohm_m2": 34.6}, "structure": {"cell": {"a": 7.478, "b": 7.594, "c": 8.496, "beta": 114.16}, "sites": [["Ca", "4e", 0.1937, 0.0445, 0.2246], ["Au", "4e", 0.0149, 0.6765, 0.0533], ["Au", "4e", 0.2168, 0.072, 0.8626], ["Au", "4e", 0.3937, 0.1366, 0.6257], ["Sb", "4e", 0.3697, 0.7414, 0.54]], "relaxed_in": "r²SCAN", "starting_structure": "a calculated one from the Alexandria database"}, "ground_state": {"method": "r²SCAN", "program": "dft", "energy_above_hull_meV_per_atom": 78, "magnetic_order": "none"}, "notes_on_the_results": {"notes": ["The plasma frequency is 3.94 eV at 12° from a, 3.24 at 12° from the normal to the ab plane and 2.72 along b, with a root mean square of 3.34. On their own k-mesh, these sums have 0.33 states per eV and atom at the Fermi level.", "The resistivity times λ is 19.1 × 10⁻¹⁶ Ω m² at 17° from a, 26.8 at 17° from the normal to the ab plane and 34.6 along b, with a harmonic mean of 25.3."]}, "run_times": {"this_property": ["r²SCAN single point with band energies, 13 runs (20 atoms, 120 k-points): from 55 s (bands at 56 k-points) to 2.8 min (bands at 674 k-points) on 16 vCPUs (Intel Xeon), summing to 26 min.", "BoltzTraP2, band interpolation and Boltzmann transport, 5 runs (20 atoms): from 3 s (7 bands, 56 irreducible k-points) to 43 s (8 bands, 2,698 irreducible k-points) on 4 vCPUs (AMD EPYC), summing to 63 s.", "Together these used 6.9 vCPU-hours."]}}